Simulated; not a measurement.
{"series": "Binding of NH₂OH, to give Pd(II) with n × hydroxylamine, at a net charge of +2", "what_changes": "the number of ligands, n", "about": "These values are gathered from the members' own records, and the series may have further members that aren't given here. A pair of members is compared in the methods that have both. The methods disagree on it if two put it in opposite orders, each by more than any stated margin, and it's otherwise too close to tell if one is within that margin. Signs are counted likewise. A percentage is null where the mean size is within the margin. Agreement between methods doesn't show that they're right.", "quantities": [{"quantity": "log₁₀ K of binding, with 12 outer waters", "methods_and_checks": ["Single points in def2-TZVPD and SMD water, with any CCSD(T) in a local approximation (DLPNO) and near its basis limit, on B3LYP-D4's structures and vibrations of the lowest forms that a learned potential proposed, at 25 °C. Any CCSD(T) has ωB97M-V's outer waters. All methods share their arrangements, which scatter by about 6 kJ/mol a solute, so small differences between members may be chance. Against 553 binding constants that were measured, or follow from measured constants, ωB97M-V's values with 12 outer waters were 2.5 powers of ten off on average (50% of their mean size), with a mean error of +1.8. The other methods' average misses were: PBE0-D3(BJ) 3.3, r²SCAN-D4 2.9, CCSD(T) 2.5 (on 131). Between like-charged cases that differ only in the ion or the ligand, the 2741 changes were off by 67% of their measured mean size, and 92% of the 1754 of a power of ten or more had the right sign. Within one oxidation state, the 2708 changes were off by 67% of their measured mean size, and 92% of the 1736 of a power of ten or more had the right sign. The check of ωB97M-V, whose marks were 2 powers of ten, 50% and 85%, was missed."], "members": [{"member": "n = 1", "note": "[Pd(H₂O)₄]²⁺ + NH₂OH ⇌ [Pd(NH₂OH)(H₂O)₃]²⁺ + H₂O. Its record lists a doubt.", "ωB97M-V": 9.9, "PBE0-D3(BJ)": 11.3, "r²SCAN-D4": 11.8, "CCSD(T)": 10.5}, {"member": "n = 2", "note": "[Pd(NH₂OH)(H₂O)₃]²⁺ + NH₂OH ⇌ [Pd(NH₂OH)₂(H₂O)₂]²⁺ + H₂O. Its record lists a doubt.", "ωB97M-V": 9.7, "PBE0-D3(BJ)": 10.7, "r²SCAN-D4": 11.0, "CCSD(T)": 10.7}], "agreement": {"margin": 0.5, "all methods": {"on_each_member's_sign": {"agree": 2, "disagree": 0}, "on_each_pair's_order": {"agree": 0, "disagree": 0, "too_close_to_tell": 1}}, "PBE0-D3(BJ) against ωB97M-V": {"on_each_member's_sign": {"agree": 2, "disagree": 0}, "on_each_pair's_order": {"agree": 0, "disagree": 0, "too_close_to_tell": 1}, "mean_difference": 1.2, "mean_absolute_difference_as_percent_of_the_mean_size": 12.2, "mean_absolute_difference_in_changes_between_members_as_percent_of_their_mean_size": null}, "r²SCAN-D4 against ωB97M-V": {"on_each_member's_sign": {"agree": 2, "disagree": 0}, "on_each_pair's_order": {"agree": 0, "disagree": 0, "too_close_to_tell": 1}, "mean_difference": 1.6, "mean_absolute_difference_as_percent_of_the_mean_size": 16.3, "mean_absolute_difference_in_changes_between_members_as_percent_of_their_mean_size": null}, "CCSD(T) against ωB97M-V": {"on_each_member's_sign": {"agree": 2, "disagree": 0}, "on_each_pair's_order": {"agree": 0, "disagree": 0, "too_close_to_tell": 1}, "mean_difference": 0.8, "mean_absolute_difference_as_percent_of_the_mean_size": 8.2, "mean_absolute_difference_in_changes_between_members_as_percent_of_their_mean_size": null}}}, {"quantity": "log₁₀ K of binding, with no outer waters", "methods_and_checks": ["Single points in def2-TZVPD and SMD water, with any CCSD(T) in a local approximation (DLPNO) and near its basis limit, on B3LYP-D4's structures and vibrations of the lowest forms that a learned potential proposed, at 25 °C. Each species' form was chosen by ωB97M-V, allowing for outer waters, and so needn't be its lowest without them, or in another method. Against 553 binding constants that were measured, or follow from measured constants, ωB97M-V's values with no outer waters were 9.3 powers of ten off on average (185% of their mean size), with a mean error of +9.3. The other methods' average misses were: PBE0-D3(BJ) 10.0, r²SCAN-D4 10.1, LC-ωPBE-D3(BJ) 10.4, CCSD(T) 9.1 (on 188). Between like-charged cases that differ only in the ion or the ligand, the 2741 changes were off by 121% of their measured mean size, and 93% of the 1754 of a power of ten or more had the right sign. Within one oxidation state, the 2708 changes were off by 120% of their measured mean size, and 93% of the 1736 of a power of ten or more had the right sign. The check of ωB97M-V, whose marks were 2 powers of ten, 50% and 85%, was missed."], "members": [{"member": "n = 1", "note": "[Pd(H₂O)₄]²⁺ + NH₂OH ⇌ [Pd(NH₂OH)(H₂O)₃]²⁺ + H₂O. Its record lists a doubt.", "ωB97M-V": 11.5, "PBE0-D3(BJ)": 13.5, "r²SCAN-D4": 14.2, "LC-ωPBE-D3(BJ)": 12.4, "CCSD(T)": 12.2}, {"member": "n = 2", "note": "[Pd(NH₂OH)(H₂O)₃]²⁺ + NH₂OH ⇌ [Pd(NH₂OH)₂(H₂O)₂]²⁺ + H₂O. Its record lists a doubt.", "ωB97M-V": 9.3, "PBE0-D3(BJ)": 10.6, "r²SCAN-D4": 10.6, "LC-ωPBE-D3(BJ)": 10.2, "CCSD(T)": 10.3}], "agreement": {"margin": 0.5, "all methods": {"on_each_member's_sign": {"agree": 2, "disagree": 0}, "on_each_pair's_order": {"agree": 1, "disagree": 0}}, "PBE0-D3(BJ) against ωB97M-V": {"on_each_member's_sign": {"agree": 2, "disagree": 0}, "on_each_pair's_order": {"agree": 1, "disagree": 0}, "mean_difference": 1.65, "mean_absolute_difference_as_percent_of_the_mean_size": 15.9, "mean_absolute_difference_in_changes_between_members_as_percent_of_their_mean_size": 31.8}, "r²SCAN-D4 against ωB97M-V": {"on_each_member's_sign": {"agree": 2, "disagree": 0}, "on_each_pair's_order": {"agree": 1, "disagree": 0}, "mean_difference": 2.0, "mean_absolute_difference_as_percent_of_the_mean_size": 19.2, "mean_absolute_difference_in_changes_between_members_as_percent_of_their_mean_size": 63.6}, "LC-ωPBE-D3(BJ) against ωB97M-V": {"on_each_member's_sign": {"agree": 2, "disagree": 0}, "on_each_pair's_order": {"agree": 1, "disagree": 0}, "mean_difference": 0.9, "mean_absolute_difference_as_percent_of_the_mean_size": 8.7, "mean_absolute_difference_in_changes_between_members_as_percent_of_their_mean_size": 0.0}, "CCSD(T) against ωB97M-V": {"on_each_member's_sign": {"agree": 2, "disagree": 0}, "on_each_pair's_order": {"agree": 1, "disagree": 0}, "mean_difference": 0.85, "mean_absolute_difference_as_percent_of_the_mean_size": 8.2, "mean_absolute_difference_in_changes_between_members_as_percent_of_their_mean_size": 13.6}}}, {"quantity": "the product's shortest bond from the centre to that ligand, in Å", "methods_and_checks": ["B3LYP-D4 in C-PCM water, with no outer waters. Each species' form was chosen by ωB97M-V, allowing for outer waters, and so needn't be its lowest without them, or in another method."], "members": [{"member": "n = 1", "note": "In [Pd(NH₂OH)(H₂O)₃]²⁺.", "B3LYP-D4": 2.006}, {"member": "n = 2", "note": "In [Pd(NH₂OH)₂(H₂O)₂]²⁺.", "B3LYP-D4": 2.017}]}]}